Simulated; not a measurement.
{"formula": "C10H10FeN4O10", "space_group": "P-1", "property": "band gap", "method": {"name": "HSE06, without phonons or spin–orbit coupling", "program": "dft", "known_error": "In our tests on 44 magnetic insulators of 3d metals, HSE06 missed the measured gap, mostly an edge of absorption, by 0.7 eV on average, and was usually too wide."}, "notes": ["The least direct gap is taken within one spin.", "HSE06 can hold up moments and open a false gap in a compound that is really a metal, as many with one d electron or a mixed valence are.", "Coordinates of k are in the reciprocal axes of the conventional cell.", "The remaining notes are on the crystal's structure and ground state.", "r²SCAN+rVV10 can choose the wrong magnetic order, or give one to a crystal that really has none."], "caution": "The crystal's structure or ground state is in some doubt; see the notes after the results.", "structure": {"cell": {"a": 4.799, "b": 6.392, "c": 12.145, "alpha": 75.37, "beta": 85.2, "gamma": 69.09}, "sites": [["Fe", "1a", 0, 0, 0], ["C", "2i", 0.0947, 0.8535, 0.7851], ["C", "2i", 0.0857, 0.2768, 0.1469], ["C", "2i", 0.1808, 0.7587, 0.5843], ["C", "2i", 0.1992, 0.8688, 0.6746], ["C", "2i", 0.3224, 0.0981, 0.7527], ["O", "2i", 0.025, 0.6211, 0.6055], ["O", "2i", 0.1523, 0.247, 0.0478], ["O", "2i", 0.1663, 0.4056, 0.1908], ["O", "2i", 0.3031, 0.7965, 0.4927], ["O", "2i", 0.378, 0.7294, 0.0767], ["N", "2i", 0.1748, 0.997, 0.8323], ["N", "2i", 0.3407, 0.0255, 0.6571], ["H", "2i", 0.0589, 0.3925, 0.3141], ["H", "2i", 0.334, 0.5874, 0.111], ["H", "2i", 0.4205, 0.2199, 0.7631], ["H", "2i", 0.4466, 0.0815, 0.5845], ["H", "2i", 0.5603, 0.701, 0.0302]], "relaxed_in": "r²SCAN+rVV10", "starting_structure": "a measured one from the Crystallography Open Database"}, "values": {"band_gap_eV": 2.43, "gap_type": "between opposite spins", "valence_top_at": "zone-boundary point k = (0.5, 0, 0)", "conduction_bottom_at": "zone-boundary point k = (0, 0.5, 0)", "least_direct_gap_eV": 2.47, "least_direct_gap_at": "zone-boundary point k = (0, 0.5, 0)"}, "ground_state": {"method": "r²SCAN+rVV10", "program": "dft", "energy_above_hull_meV_per_atom": 119, "band_gap_eV": 0.57, "magnetic_order": "ferromagnetic", "kind_of_order_is_decided_in_this_method": false}, "notes_on_the_results": {"notes": ["The valence top is in the minority spin, and the conduction bottom in the other.", "The remaining notes are on the crystal's structure and ground state.", "Its volume ends 7% smaller than in the measured structure from which it began. The calculation leaves out thermal and zero-point expansion.", "The magnetic order is undecided, since the lowest states are too close to rank with confidence."]}, "run_times": {"this_property": ["HSE06 single point with band energies (35 atoms, 30 k-points, bands at 7 k-points, spin-polarised): 99 s on 16 vCPUs (AMD EPYC)."]}}